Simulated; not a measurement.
{"formula": "V3S5", "space_group": "P1", "property": "band gap", "method": {"name": "HSE06, without phonons or spin–orbit coupling", "program": "dft", "known_error": "In our tests on 44 magnetic insulators of 3d metals, HSE06 missed the measured gap, mostly an edge of absorption, by 0.7 eV on average, and was usually too wide."}, "notes": ["Whether the gap is direct is judged in the zone of the magnetic cell, which is twice as large as the crystal's primitive cell and folds its bands.", "HSE06 can open a false gap in a magnetic chalcogenide, pnictide or intermetallic compound of V, Cr, Fe, Co or Ni that is really a metal, or make a real gap far too wide: in one of our tests three times the measured one.", "The remaining notes are on the crystal's structure and ground state.", "r²SCAN can choose the wrong magnetic order, or give one to a crystal that really has none."], "caution": "Some of these results are doubtful; see the notes after them.", "values": {"band_gap_eV": 0.74, "gap_type": "indirect, but nearly direct", "least_direct_gap_eV": 0.75}, "structure": {"cell": {"a": 5.58, "b": 7.112, "c": 7.832, "alpha": 110.81, "beta": 97.18, "gamma": 104.92}, "sites": [["V", "1a", 0, 0, 0], ["V", "1a", 0.0706, 0.2906, 0.8008], ["V", "1a", 0.1991, 0.3955, 0.3934], ["V", "1a", 0.4132, 0.8018, 0.7985], ["V", "1a", 0.6074, 0.1938, 0.1935], ["V", "1a", 0.7991, 0.598, 0.5958], ["S", "1a", 0.0444, 0.652, 0.8916], ["S", "1a", 0.1024, 0.9419, 0.7042], ["S", "1a", 0.2411, 0.0559, 0.2921], ["S", "1a", 0.3028, 0.3406, 0.1008], ["S", "1a", 0.4331, 0.4503, 0.6922], ["S", "1a", 0.4956, 0.7368, 0.498], ["S", "1a", 0.6396, 0.852, 0.0927], ["S", "1a", 0.7032, 0.1453, 0.8995], ["S", "1a", 0.8427, 0.2525, 0.4946], ["S", "1a", 0.9007, 0.5401, 0.3025]], "relaxed_in": "r²SCAN", "starting_structure": "a guess, made by putting other elements into another crystal's structure, and relaxing or resizing it with learned potentials"}, "ground_state": {"method": "r²SCAN", "program": "dft", "energy_above_hull_meV_per_atom": 55, "band_gap_eV": 0.15, "magnetic_order": "antiferromagnetic"}, "notes_on_the_results": {"notes": ["The moments change markedly in HSE06: one on V is 0.83 μB, against 0.01 μB in r²SCAN.", "The remaining notes are on the crystal's structure and ground state.", "Another structure of this formula, one from the Materials Project in space group P-1, lies 30 meV per atom below the crystal.", "Calculated moments can open a gap as narrow as this crystal's in one that is really a metal, as r²SCAN's do in TaSe₂, though a real gap may also be wider."]}, "run_times": {"this_property": ["HSE06 single point with band energies, 3 runs (32 atoms, 18 k-points, spin-polarised): from 16 min (bands at 6 k-points) to 27 min (bands at 7 k-points) on 32 vCPUs, summing to 64 min.", "PBEsol+U single point, 7 runs (32 atoms, 6 k-points, spin-polarised): 24 to 67 s each on 4 vCPUs (AMD EPYC), summing to 6.3 min.", "PBEsol+U search for the lowest filling of the orbitals (32 atoms, 6 k-points, spin-polarised, light settings): 2.3 min on 4 vCPUs (AMD EPYC).", "Together these used 35 vCPU-hours."]}}